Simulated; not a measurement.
{"formula": "Ac2Fe2Si2C", "space_group": "C2/m", "property": "relaxed structure and formation energy", "method": {"name": "r²SCAN", "program": "dft", "known_error": "On magnetic metals in our tests, it missed measured formation enthalpies by 0.08 eV per atom and volumes by 2% on average."}, "notes": ["A learned potential took the relaxation's first steps, and DFT finished it. No distortion of lower symmetry was looked for, except any that an order of spins or orbitals brings, so the crystal may be unstable against one.", "The values with spin–orbit coupling rest on a further run, with no atom moved and the spins started along c. All the others leave it out.", "The hull is built from a list of measured and predicted phases of these elements, in the same method. Most of those were relaxed by a learned potential and then loosely by DFT, which in a few left the potential's cell as it was.", "In our tests the cohesive energies of 22 transition metals missed by 0.4 eV per atom on average, and a compound carries its elements' errors in proportion.", "Our list of phases has no other structure of this formula, so none was compared.", "r²SCAN puts the magnetic metals Cr, Fe and Co too low in energy beside many of their compounds, so one that has been made can seem unstable, most of all where that element is among its competing phases. In our tests, the formation energies of CoSb, Co₂P, Zr₂Co, HfCo₂, FeGe, FeSi and Cr₃Si lay about 0.1 to 0.2 eV per atom above measured ones, but those of Pt's alloys with Cr or Fe (CrPt₃, FePt, FePt₃ and Fe₃Pt) lay about as far below.", "Actinium has no stable isotope, so this crystal is radioactive.", "r²SCAN can give a metal moments that are too large, or that the real one lacks, and can choose the wrong order."], "caution": "Some of these results are doubtful; see the notes after them.", "structure": {"cell": {"a": 11.514, "b": 4.156, "c": 7.397, "beta": 127.49}, "sites": [["Ac", "4i", 0.4464, 0, 0.6984], ["Fe", "4i", 0.1846, 0, 0.0817], ["Si", "4i", 0.1987, 0, 0.7743], ["C", "2a", 0, 0, 0]], "relaxed_in": "r²SCAN", "before_relaxation": {"source": "a calculated one from the Alexandria database", "space_group": "C2/m", "cell": {"a": 11.194, "b": 4.077, "c": 7.342, "beta": 126.51}, "sites": [["Ac", "4i", 0.4446, 0, 0.6932], ["Fe", "4i", 0.1854, 0, 0.0741], ["Si", "4i", 0.1981, 0, 0.7717], ["C", "2a", 0, 0, 0]]}}, "values": {"formation_energy_eV_per_atom": -0.412, "energy_above_hull_meV_per_atom": 0, "cohesive_energy_eV_per_atom": 5.17, "band_gap_eV": 0.0, "states_at_fermi_level_per_eV_per_atom": 0.18, "unenhanced_sommerfeld_coefficient_mJ_per_K2_per_mol_of_atoms": 0.42, "density_g_per_cm3": 7.5, "volume_Å3_per_atom": 20.06, "magnetic_order": "antiferromagnetic", "kind_of_order_is_decided_in_this_method": true, "net_moment_μB_per_formula_unit": 0.0, "formation_energy_with_spin_orbit_eV_per_atom": -0.413, "band_gap_with_spin_orbit_eV": 0.0, "states_at_fermi_level_with_spin_orbit_per_eV_per_atom": 0.19, "dimensions_of_bonding": 3, "is_polar": false, "nearest_neighbours_Å": {"Fe–C": 1.82, "Fe–Si": 2.35, "Ac–C": 2.83}, "neighbours": {"Ac": "2 C at 2.83 Å (95° apart), 6 Si at 3.23 to 3.54 Å, 6 Fe at 3.23 to 3.63 Å and 6 Ac at 3.81 to 4.16 Å", "Fe": "1 C at 1.82 Å, 3 Si (2 at 2.35 and 1 at 2.38 Å), 3 Fe (2 at 3.20 and 1 at 3.64 Å) and 6 Ac at 3.23 to 3.63 Å", "Si": "3 Fe (2 at 2.35 and 1 at 2.38 Å), 6 Ac at 3.23 to 3.54 Å and 2 Si at 3.47 Å", "C": "2 Fe at 1.82 Å (180° apart) and 4 Ac at 2.83 Å [CFe₂Ac₄ octahedron, angles 85 to 95°]"}, "lowest_mixture_of_other_formulas": [{"formula": "Fe3Si", "space_group": "Pm-3n", "share_of_atoms": 0.381, "formation_energy_eV_per_atom": -0.217, "structure_is_from": "our own calculations"}, {"formula": "AcSi", "space_group": "Cmcm", "share_of_atoms": 0.238, "formation_energy_eV_per_atom": -0.656, "structure_is_by_analogy": true}, {"formula": "AcC2", "space_group": "Immm", "share_of_atoms": 0.214, "formation_energy_eV_per_atom": -0.262, "structure_is_from": "our own calculations"}, {"formula": "Ac4Si3", "space_group": "I-43d", "share_of_atoms": 0.167, "formation_energy_eV_per_atom": -0.654, "structure_is_by_analogy": true}], "energy_above_that_mixture_meV_per_atom": -8}, "notes_on_the_results": {"notes": ["The states at the Fermi level are averaged over about 0.1 eV. Its bands overlap so little that this average may be what gives it most of them, so they and the Sommerfeld coefficient are only rough.", "The formation energy is relative to fcc Ac, ferromagnetic bcc Fe, diamond Si and graphite.", "The Fe₃Si in the mixture lies 15 meV per atom below a measured form, which is in space group Fm-3m (COD 9015475).", "The relaxed crystal is itself among the listed phases, one built by analogy with a form of La₂Fe₂Si₂C.", "In its magnetic order, a distortion strains the crystal by up to 0.6% and shifts atoms by up to 0.04 Å, which is averaged out in the structure that is given.", "It has no gap, as the valence and conduction bands overlap, by at least 0.19 eV.", "With spin–orbit coupling it has no gap, as the valence and conduction bands overlap by at least 0.18 eV. Without it there is none, as they overlap by at least 0.19 eV. The two overlaps come from different k-points, so a change in them needn't all be the coupling's."]}, "run_times": {"relaxation_and_ground_state": ["The learned potential PET-OMat, first guess at the structure, which DFT may not use (7 atoms): 6 s on 4 vCPUs (Intel Xeon).", "r²SCAN single point, 17 runs (7 atoms): from 10 s (240 k-points, light settings) to 3.1 min (240 k-points, spin-polarised, light settings) on 4 vCPUs (Intel Xeon), summing to 18 min.", "r²SCAN single point, 27 runs: from 7 s (7 atoms, 672 k-points) to 3.4 min (28 atoms, 192 k-points, spin-polarised) on 16 vCPUs, summing to 18 min.", "r²SCAN relaxation, 10 runs: from 24 s (7 atoms, 288 k-points, 7 steps) to 13 min (28 atoms, 72 k-points, spin-polarised, 12 steps) on 16 vCPUs, summing to 69 min.", "r²SCAN single point with band energies, 3 runs (14 atoms, 384 k-points, spin-polarised): from 62 s (bands at 45 k-points) to 4.5 min (bands at 480 k-points) on 16 vCPUs, summing to 8.3 min.", "r²SCAN single point with density of states (14 atoms, 75 k-points, 600-point k-mesh for the density of states, spin-polarised): 76 s on 16 vCPUs (Intel Xeon).", "r²SCAN+SOC single point with density of states (14 atoms, 75 k-points, 600-point k-mesh for the density of states): 24 min on 16 vCPUs (Intel Xeon).", "r²SCAN+SOC single point with band energies (14 atoms, 75 k-points, bands at 16 k-points): 2.4 min on 16 vCPUs (AMD EPYC).", "Together these used 34 vCPU-hours."]}}